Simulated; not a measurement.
{"formula": "C28H20Br2HgN8O2", "space_group": "P-1", "property": "point defect", "of": {"defect": "Br vacancy"}, "method": {"name": "r²SCAN+rVV10 supercell at one k-point, searched from several starting structures in PBEsol, corrected for its size, and set against HSE06's band edges", "program": "VASP 6.6.1, with our DFT code for the band edges and the permittivity, and pydefect 0.10.1 for the correction", "known_error": "Seven anion vacancies' levels were 0.6 eV from measured ones on average; formation energies were 0.5 eV off for Schottky and Frenkel pairs, nearly all in halides, and a like calculation of neutral oxygen vacancies was 0.8 eV off."}, "notes": ["Charges from +3 to −1 were calculated, in a supercell of 183 atoms whose images lie 11.4 Å apart. There, at one mean-value k-point, away from Γ, VASP relaxed 15 defect structures with PBEsol, and then, with r²SCAN+rVV10, the best at each charge that the defect held. A relaxation stops, often at its first step in the second functional, once it is predicted to gain under 4 meV more in the first or 8 meV in the second, and that gain is counted. One that runs out of steps may have up to 50 meV left. The size correction (after Kumagai and Oba) uses a static permittivity of 3.6 to 5.6 by axis.", "The remaining notes are on the crystal's structure and ground state.", "The gap in r²SCAN+rVV10 is typically 20 to 30% too narrow, by our tests."], "caution": "Some of these results are doubtful; see the notes after them.", "values": {"host_band_gap_eV": 2.5, "stable_charges": [1, -1], "further_charges_may_be_stable": true, "transition_levels": [{"charges": "+1/-1", "above_valence_band_eV": 1.26, "below_conduction_band_eV": 1.24}], "formation_energy_with_fermi_level_at_valence_band_top_eV": {"+1": -0.86, "0": 0.49, "-1": 1.65}, "formation_energy_with_fermi_level_in_mid_gap_eV": 0.39, "growth_for_these_energies": {"chemical_potentials_from_elements_at_0_K_eV": {"Br": -1.7}, "in_equilibrium_with": ["the phases into which the crystal would decompose, in its place", "elemental C", "solid NH₃ from the Materials Project", "solid NH₄Br from the Materials Project", "solid C₃H₆N₆"]}, "capture_of_a_carrier": {"charge_before": 0, "captures": "electron", "zero_phonon_line_eV": 1.34, "relaxation_energy_eV": 0.96, "mean_phonon_energy_meV": 25, "huang_rhys_factor": null, "classical_barrier_to_nonradiative_capture_eV": 0.04, "emission_peak_if_radiative_eV": null, "emission_width_at_300_K_eV": null}}, "structure": {"cell": {"a": 3.8, "b": 12.009, "c": 14.173, "alpha": 99.27, "beta": 90.89, "gamma": 90.61}, "sites": [["Hg", "1a", 0, 0, 0], ["C", "2i", -0.0024, 0.8959, 0.6616], ["C", "2i", 0.0158, 0.5637, 0.8015], ["C", "2i", 0.0369, 0.4776, 0.7216], ["C", "2i", 0.0421, 0.3037, 0.5709], ["C", "2i", 0.0741, 0.0953, 0.2415], ["C", "2i", 0.1016, 0.6321, 0.2733], ["C", "2i", 0.1281, 0.2075, 0.4042], ["C", "2i", 0.1332, 0.458, 0.1156], ["C", "2i", 0.1922, 0.4943, 0.6354], ["C", "2i", 0.1998, 0.4078, 0.5597], ["C", "2i", 0.1856, 0.0793, 0.7841], ["C", "2i", 0.2459, 0.6524, 0.1865], ["C", "2i", 0.2612, 0.5671, 0.1095], ["C", "2i", 0.2711, 0.0676, 0.6877], ["O", "2i", 0.3143, 0.2773, 0.3738], ["N", "2i", 0.0174, 0.2131, 0.4955], ["N", "2i", 0.0203, 0.9971, 0.8191], ["N", "2i", 0.1011, 0.717, 0.3494], ["N", "2i", 0.177, 0.9758, 0.6264], ["H", "2i", 0.1246, 0.8547, 0.4912], ["H", "2i", 0.1226, 0.6467, 0.7965], ["H", "2i", 0.1495, 0.3911, 0.0546], ["H", "2i", 0.2079, 0.1627, 0.2131], ["H", "2i", 0.2536, 0.1546, 0.8344], ["H", "2i", 0.3055, 0.5762, 0.63], ["H", "2i", 0.3144, 0.4175, 0.4924], ["H", "2i", 0.3432, 0.7363, 0.1818], ["H", "2i", 0.3736, 0.5843, 0.0435], ["H", "2i", 0.4214, 0.1331, 0.661], ["Br", "2i", 0.5657, 0.1709, 0.0259]], "relaxed_in": "r²SCAN+rVV10", "starting_structure": "a measured one from the Crystallography Open Database"}, "ground_state": {"method": "r²SCAN+rVV10", "program": "our DFT code", "energy_above_hull_meV_per_atom": 231, "magnetic_order": "none"}, "notes_on_the_results": {"notes": ["Aligned by the mean electrostatic potential, HSE06's valence-band top lies 0.26 eV below r²SCAN+rVV10's, and its conduction-band bottom 0.41 eV above r²SCAN+rVV10's, whose gap is 1.83 eV with the supercell's settings. These values leave out spin–orbit coupling, which hardly changes the ground state's gap. Unless it is said below, a deep level stays put while those edges move, so its depth changes by that edge's shift.", "The level (+1/−1) takes more than one electron at once, but there the charge 0 lies 0.10 eV higher, so near that a negative U isn't shown.", "At a charge of +1, its 2 nearest Hg (at first 2.63 to 2.93 Å away) move about 0.25 Å outwards, and its 3 nearest H (at first 2.92 to 3.07 Å away) move by under 0.05 Å on average. At a charge of −1, one Hg atom nearby moves 1.5 Å towards the site, and then has 1 Hg at 2.66 Å, 1 Br at 2.68 Å and 2 N at 2.83 Å.", "By these energies the crystal can't form from Br₂, H₂, N₂ and O₂ at 1000 K and 1 bar (−1.08 eV for Br, −0.71 eV for H, −1.03 eV for N and −1.10 eV for O), so, of the growths that its competing phases allow, the one that needs the least of those gases is taken, whether or not it is the best. These energies put the crystal 231 meV per atom above its competing phases of other formulas, so it is taken as level with them, which narrows the chemical potentials' range or fixes them.", "At a charge of 0 the defect can capture an electron from the conduction-band bottom, which frees 1.34 eV. The atoms then move, by 18.3 amu^½ Å in mass-weighted distance, and give 0.96 eV to phonons, so the emission peaks at 0.37 eV. Of that relaxation, 0.11 eV is the correction for the cell's size, mostly for the ions' polarisation beyond it. The motion and its forces are only those within the cell. By the forces that set off that motion, the phonons' mean energy is 25 meV, and so the Huang–Rhys factor is 38. That makes the band 0.37 eV wide at half its height in the cold, and 0.55 eV at 300 K. The two states' parabolas cross 0.04 eV up, which is the classical barrier to capture without light. Any error in HSE06's gap passes into these energies. This capture is at the level (0/−1), 1.16 eV above the valence-band top and 1.34 eV below the conduction-band bottom. That isn't among the levels above, since the state at a charge of 0 misses being stable by 0.10 eV where it comes nearest. In that state, with one unpaired electron and 56% of the atoms' spin on one Hg and one Br, its 2 nearest Hg (at first 2.63 to 2.93 Å away) move by 0.1 to 0.5 Å inwards, and its 3 nearest H (at first 2.92 to 3.07 Å away) move by under 0.05 Å on average. Stiff modes rule the phonons' mean energy, and far softer ones the atoms' motion, so that Huang–Rhys factor can't be trusted. By these energies so much of what the capture frees goes to phonons that it would hardly give light, so its peak and width are only for information. The electron is taken from its band's edge, though by this method it first traps itself in this crystal, by perhaps 0.29 eV, which would lower the zero-phonon line by as much. In our tests in GaN, this method's emission peaks were 0.15 to 0.9 eV too low.", "With the Fermi level less than 0.86 eV above the valence-band top, or less than 0.84 eV below the conduction-band bottom, its energy is below zero, so it would form until it had pushed the Fermi level back. No growth is in equilibrium with so unstable a crystal. Its own atoms' chemical potentials are on average 0.23 eV higher than those that are used, and one element's may be many times that, which would shift the formation energies, but not the levels.", "Only the nearest neighbours are listed, so longer bonds may be left out. HSE06 often makes so wide a gap too narrow, by a few tenths of an eV or, in the widest, by over 2 eV, so levels may lie further from one edge or both than is given, and one just inside the true gap may be missed. The edges' error also passes into the formation energies of charged states, and of those with a shallow or localised carrier.", "The remaining notes are on the crystal's structure and ground state.", "The crystal's relaxation moved far from the starting structure.", "Its volume ends 7% smaller than in the measured structure from which it began. The calculation leaves out thermal and zero-point expansion."]}, "run_times": {"this_property": ["Our DFT code, r²SCAN single point, 2 runs (61 atoms): 10 s (16 k-points) and 21 s (72 k-points) on 16 vCPUs.", "Our DFT code, r²SCAN single point with band energies, 3 runs (61 atoms): from 17 s (16 k-points, bands at 30 k-points) to 30 s (16 k-points, bands at 71 k-points) on 16 vCPUs, summing to 73 s.", "Our DFT code, HSE06 single point with band energies (61 atoms, 20 k-points, bands at 2 k-points): 9.7 min on 32 vCPUs (Intel Xeon).", "Our DFT code, r²SCAN DFPT Γ-point phonons, permittivity and Born charges with their ground state (61 atoms, 24 k-points, further k-points of its own for the field's response): 3.3 min on 16 vCPUs (AMD EPYC).", "Our DFT code, r²SCAN DFPT Γ-point phonons with their ground state (61 atoms, 108 k-points): 51 min on 16 vCPUs (Intel Xeon).", "pydefect, finite-size charge corrections, 16 runs: 2 to 4 s each on 4 vCPUs, summing to 45 s.", "Its runs, timed or not, include those on the perfect crystal, and any on an element, but not those behind its hull of competing phases."]}}